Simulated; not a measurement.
{"formula": "Ti2AgAl", "space_group": "P4/mmm", "property": "Bader charges", "method": {"name": "r²SCAN, with Bader's analysis of the density", "program": "our DFT code", "known_error": "In our tests on over 100 crystals, our DFT code's and VASP's mean charges of an element differed by 0.01 e in the median, and by about 0.3 e at most, in perchlorates, where our DFT code's match a calculation with all the electrons."}, "notes": ["A Bader charge is not an oxidation state: in a salt it's usually smaller, and in an alloy it also counts how the atoms share the space.", "Our own script averages the atoms' charges, and gives any maximum of the density on a bond between two like atoms of a non-metal or metalloid to those atoms.", "Electrons between the atoms, as in an electride, count as an atom's unless the density has a maximum there.", "The remaining notes are on the crystal's structure and ground state.", "r²SCAN can give a metal moments that are too large, or that the real one lacks, and can choose the wrong order."], "caution": "The crystal's structure or ground state is in some doubt; see the notes after the results.", "values": {"mean_charges_e": {"Ti": 0.96, "Ag": -1.73, "Al": -0.18}, "mean_basin_volumes_Å3": {"Ti": 12.6, "Ag": 24.2, "Al": 16.9}}, "structure": {"cell": {"a": 3.948, "c": 4.259}, "sites": [["Ti", "2e", 0, 0.5, 0.5], ["Ag", "1a", 0, 0, 0], ["Al", "1c", 0.5, 0.5, 0]], "relaxed_in": "r²SCAN", "starting_structure": "a calculated one from the Alexandria database"}, "ground_state": {"method": "r²SCAN", "program": "our DFT code", "energy_above_hull_meV_per_atom": 51, "magnetic_order": "ferromagnetic", "kind_of_order_is_decided_in_this_method": false}, "notes_on_the_results": {"notes": ["The remaining notes are on the crystal's structure and ground state.", "The magnetic order is undecided, since the lowest states are too close to rank with confidence."]}, "run_times": {"this_property": ["Our DFT code, r²SCAN single point with Bader charges (4 atoms, 3,456 k-points, spin-polarised): 1.8 min on 4 vCPUs (Intel Xeon)."]}}